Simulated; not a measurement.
{"formula": "Mg2Ir", "space_group": "I4/mmm", "property": "plasma frequency and Fermi velocity", "method": {"name": "r²SCAN", "program": "The DFT code and BoltzTraP2 26.3.1", "known_error": "In our tests on 28 metals, its plasma frequencies missed the measured ones by 13% in the median and were mostly too high, most of all in the magnets Fe and FeSn, at 1.7 and 2.6 times the measured."}, "notes": ["BoltzTraP2 interpolated the bands from 338 irreducible k-points. The sums over the Fermi surface are at 300 K, without spin–orbit coupling. The plasma frequency is Drude's, unscreened. All electrons are taken to have one mean free path λ, which isn't calculated. Correlations that make electrons heavier are left out."], "structure": {"cell": {"a": 3.216, "c": 9.579}, "sites": [["Mg", "4e", 0, 0, 0.3529], ["Ir", "2a", 0, 0, 0]], "relaxed_in": "r²SCAN", "starting_structure": "a calculated one, made by putting other elements into a structure from the Materials Project or the Crystallography Open Database and relaxing it with the learned potential PET-OMat"}, "values": {"plasma_frequency_eV": 5.2, "rms_fermi_velocity_1e5_m_per_s": 7.73, "resistivity_times_mean_free_path_1e-16_ohm_m2": 14.3, "lowest_plasma_frequency_eV": 4.71, "highest_plasma_frequency_eV": 6.07, "resistivity_times_mean_free_path_along_best_axis_1e-16_ohm_m2": 11.6, "resistivity_times_mean_free_path_along_worst_axis_1e-16_ohm_m2": 16.2}, "ground_state": {"method": "r²SCAN", "program": "dft", "energy_above_hull_meV_per_atom": 16, "magnetic_order": "none"}, "notes_on_the_results": {"notes": ["The plasma frequency is 4.71 eV in the ab plane and 6.07 along c, with a root mean square of 5.20. On their own k-mesh, these sums have 0.29 states per eV and atom at the Fermi level.", "The resistivity times λ is 16.2 × 10⁻¹⁶ Ω m² in the ab plane and 11.6 along c, with a harmonic mean of 14.3."]}, "run_times": {"this_property": ["r²SCAN single point with band energies, 3 runs (3 atoms, 864 k-points): from 8 s (bands at 153 k-points) to 8 s (bands at 320 k-points) on 4 vCPUs (AMD EPYC), summing to 24 s.", "BoltzTraP2, band interpolation and Boltzmann transport, 2 runs (3 atoms, 3 bands): 7 s (153 irreducible k-points) and 8 s (338 irreducible k-points) on 4 vCPUs (Intel Xeon).", "Together these used 2.6 vCPU-minutes."]}}